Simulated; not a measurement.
{"formula": "CuAlS2", "space_group": "P-4m2", "property": "point defect", "of": {"defect": "Ni on Cu's site"}, "method": {"name": "r²SCAN supercell at one k-point, searched from several starting structures in PBEsol, corrected for its size, and set against HSE06's band edges", "program": "VASP 6.6.1, with our DFT code for the band edges and the permittivity, and pydefect 0.10.1 for the correction", "known_error": "Twenty-nine levels of Ti to Cu, nearly all in tetrahedral semiconductors, were 0.2 eV from measured ones on average, but both in gaps of over 3.5 eV were 0.8 too high; formation energies were 0.5 eV off for Schottky and Frenkel pairs, nearly all in halides, and a like calculation of neutral oxygen vacancies was 0.8 eV off."}, "notes": ["Charges from +3 to −1 were calculated, in a supercell of 48 atoms whose images lie 9.9 Å apart. There, at one mean-value k-point, away from Γ, VASP relaxed 22 defect structures with PBEsol, and then, with r²SCAN, the best at each charge that the defect held. A relaxation stops, often at its first step in the second functional, once it is predicted to gain under 4 meV more in the first or 8 meV in the second, and that gain is counted. One that runs out of steps may have up to 50 meV left. The size correction (after Kumagai and Oba) uses a static permittivity of 7.7 to 8.2 by axis.", "Where Ni has a partly filled d or f shell, its levels are less sure, since r²SCAN misplaces such a shell.", "The remaining notes are on the crystal's structure and ground state.", "r²SCAN puts Cu's and Ag's filled d levels too high, so such a compound's gap is typically 0.6 to 1.1 eV too narrow, and can close."], "caution": "Some of these results are doubtful; see the notes after them.", "structure": {"cell": {"a": 3.709, "c": 5.326}, "sites": [["Cu", "1a", 0, 0, 0], ["Al", "1c", 0.5, 0.5, 0.5], ["S", "2g", 0, 0.5, 0.2529]], "relaxed_in": "r²SCAN", "starting_structure": "a calculated one from the Open Quantum Materials Database"}, "values": {"host_band_gap_eV": 2.76, "stable_charges": [1, 0, -1], "transition_levels": [{"charges": "+1/0", "above_valence_band_eV": 0.82, "below_conduction_band_eV": 1.93}, {"charges": "0/-1", "above_valence_band_eV": 2.14, "below_conduction_band_eV": 0.61}], "formation_energy_with_fermi_level_at_valence_band_top_eV": {"+1": -0.44, "0": 0.38, "-1": 2.52}, "formation_energy_with_fermi_level_in_mid_gap_eV": 0.38, "growth_for_these_energies": {"favours_the_defect": "most", "chemical_potentials_from_elements_at_0_K_eV": {"Ni": -0.03, "Cu": -0.15}, "in_equilibrium_with": ["solid CuAl₅S₈ from the Materials Project", "solid Ni₃Al from the Materials Project", "solid Ni₃S₂ from the Materials Project"]}, "unpaired_electrons": {"+1": 2, "0": 1, "-1": 0}, "capture_of_a_carrier": {"charge_before": 1, "captures": "electron", "zero_phonon_line_eV": 1.93, "relaxation_energy_eV": 0.21, "mean_phonon_energy_meV": 37, "huang_rhys_factor": 5.6, "classical_barrier_to_nonradiative_capture_eV": 3.51, "emission_peak_if_radiative_eV": 1.72, "emission_width_at_300_K_eV": 0.27}}, "ground_state": {"method": "r²SCAN", "program": "our DFT code", "energy_above_hull_meV_per_atom": 13, "magnetic_order": "none"}, "notes_on_the_results": {"notes": ["Aligned by the mean electrostatic potential, HSE06's valence-band top lies 0.79 eV below r²SCAN's, and its conduction-band bottom level with r²SCAN's, whose gap is 1.97 eV with the supercell's settings. Unless it is said below, a deep level stays put while those edges move, so its depth changes by that edge's shift.", "At a charge of +1, with two unpaired electrons and 68% of the atoms' spin on one Ni, it has 4 S at 2.28 Å, where Cu had 4 S at 2.29 Å. At a charge of 0, with one unpaired electron and 86% of the atoms' spin on one Ni, it has 4 S at 2.25 to 2.29 Å, where Cu had 4 S at 2.29 Å. At a charge of −1, it has 4 S at 2.22 Å, where Cu had 4 S at 2.29 Å.", "At a charge of +1 the defect can capture an electron from the conduction-band bottom, which frees 1.93 eV. The atoms then move, by 1.8 amu^½ Å in mass-weighted distance, and give 0.21 eV to phonons, so the emission peaks at 1.72 eV. Of that relaxation, 0.08 eV is the correction for the cell's size, mostly for the ions' polarisation beyond it. The motion and its forces are only those within the cell. By the forces that set off that motion, the phonons' mean energy is 37 meV, and so the Huang–Rhys factor is 5.6. That makes the band 0.21 eV wide at half its height in the cold, and 0.27 eV at 300 K. The two states' parabolas cross 3.5 eV up, which is the classical barrier to capture without light. Any error in HSE06's gap passes into these energies. Stiff modes rule the phonons' mean energy, so the Huang–Rhys factor is a lower bound. This isn't the light of a transition within Ni's own d or f shells, which wasn't calculated. In our tests in GaN, this method's emission peaks were 0.15 to 0.9 eV too low.", "These numbers aren't settled, and are only for information. With the Fermi level at the valence-band top, the formation energy came out at 3.37 eV at a charge of +3.", "With the Fermi level less than 0.44 eV above the valence-band top, or less than 0.23 eV below the conduction-band bottom, its energy is below zero, so it would form until it had pushed the Fermi level back.", "Only the nearest neighbours are listed, so longer bonds may be left out. HSE06 often makes so wide a gap too narrow, by a few tenths of an eV or, in the widest, by over 2 eV, so levels may lie further from one edge or both than is given, and one just inside the true gap may be missed. The edges' error also passes into the formation energies of charged states, and of those with a shallow or localised carrier.", "The remaining notes are on the crystal's structure and ground state.", "The crystal lies 13 meV per atom above another structure of this formula, a measured one (COD 9009930) in space group I-42d."]}, "run_times": {"this_property": ["Our DFT code, r²SCAN single point (4 atoms, 108 k-points): 5 s on 4 vCPUs (AMD EPYC).", "Our DFT code, HSE06 single point with band energies (4 atoms, 108 k-points, bands at 1 k-point): 11 s on 16 vCPUs (AMD EPYC).", "Our DFT code, r²SCAN single point with band energies (4 atoms, 256 k-points, bands at 4 k-points): 6 s on 4 vCPUs (AMD EPYC).", "Our DFT code, r²SCAN DFPT Γ-point phonons, permittivity and Born charges with their ground state (4 atoms, 192 k-points, further k-points of its own for the field's response): 41 s on 4 vCPUs (AMD EPYC).", "pydefect, finite-size charge corrections, 24 runs: 1 to 2 s each on 4 vCPUs, summing to 46 s.", "Its runs, timed or not, include those on the perfect crystal, and any on an element, but not those behind its hull of competing phases."]}}